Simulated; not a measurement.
{"formula": "ScZrCu6", "space_group": "Pmm2", "property": "Bader charges", "method": {"name": "r²SCAN, with Bader's analysis of the density", "program": "our DFT code", "known_error": "In our tests on over 100 crystals, our DFT code's and VASP's mean charges of an element differed by 0.01 e in the median, and by about 0.3 e at most, in perchlorates, where our DFT code's match a calculation with all the electrons."}, "notes": ["A Bader charge is not an oxidation state: in a salt it's usually smaller, and in an alloy it also counts how the atoms share the space.", "Our own script averages the atoms' charges, and gives any maximum of the density on a bond between two like atoms of a non-metal or metalloid to those atoms.", "Electrons between the atoms, as in an electride, count as an atom's unless the density has a maximum there."], "values": {"mean_charges_e": {"Sc": 1.57, "Zr": 1.56, "Cu": -0.52}, "mean_basin_volumes_Å3": {"Sc": 10.2, "Zr": 13.4, "Cu": 14.8}}, "structure": {"cell": {"a": 4.417, "b": 5.541, "c": 4.589}, "sites": [["Sc", "1a", 0, 0, 0], ["Zr", "1d", 0.5, 0.5, 0.3025], ["Cu", "1b", 0, 0.5, 0.9528], ["Cu", "1c", 0.5, 0, 0.3442], ["Cu", "2g", 0, 0.2539, 0.4934], ["Cu", "2h", 0.5, 0.2409, 0.8069]], "relaxed_in": "r²SCAN", "starting_structure": "a calculated one from the Open Quantum Materials Database"}, "ground_state": {"method": "r²SCAN", "program": "our DFT code", "energy_above_hull_meV_per_atom": 41, "magnetic_order": "none"}, "run_times": {"this_property": ["Our DFT code, r²SCAN single point with Bader charges (8 atoms, 784 k-points): 74 s on 4 vCPUs (AMD EPYC)."]}}